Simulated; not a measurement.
{"formula": "CaPdP2O7", "space_group": "Imma", "property": "doping limits", "method": {"name": "r²SCAN supercells of the charged native defects, at one k-point, corrected for their size, and set against HSE06's band edges", "program": "VASP 6.6.1, with our DFT code for the band edges and the permittivity, and pydefect 0.10.1 for the correction", "known_error": "Where two crystals' limits differed by 0.75 eV or more, the one with the lower value had reached the higher measured carrier density in 26 of 26 p-type pairs, mostly against three oxides, and 36 of 47 n-type ones, and in wide gaps the limits can be too hopeful by 0.7 eV or more."}, "notes": ["The limits are from vacancies of Ca, Pd, P and O; the vacancy of a whole P₂O₇ ion; interstitial Ca, Pd, P and O; the antisites O on Ca, O on Pd, O on P, Ca on O, Pd on O, P on O, P on Ca, P on Pd and Pd on P. Net charges are in brackets, with any spin. With its electrons paired, each is taken at its usual charges, or, if it has none, at growing charges of both signs, up to one that is too great for it, and beyond 4 only as far as its ions' full charges lead. Unpaired electrons are tried where one of those states has a level for them. A listed state needn't be the defect's stable one anywhere in the gap, and at a high charge may include carriers that the host traps beside it. No molecular ion was calculated as an interstitial. The supercell has 110 atoms, and its images lie 11.5 Å apart. There, at one mean-value k-point, away from Γ, VASP relaxed 130 defect structures with PBEsol, and then, with r²SCAN, each defect's best at each charge that it held. A relaxation stops, often at its first step in the second functional, once it is predicted to gain under 4 meV more in the first or 8 meV in the second, and that gain is counted. One that runs out of steps may have up to 50 meV left. The size correction (after Kumagai and Oba) uses a static permittivity of 6.6 to 15.7 by axis.", "A limit is the Fermi level at which the first of these native defects costs nothing, and says nothing of whether a dopant dissolves or is shallow."], "caution": "The crystal's structure or ground state is in some doubt; see the notes after the results.", "values": {"host_band_gap_eV": 2.37, "p_type_limit_above_valence_band_eV": null, "n_type_limit_below_conduction_band_eV": 0.6, "growth_for_these_limits": "the best for each doping", "are_only_lower_bounds": true}, "structure": {"cell": {"a": 5.873, "b": 12.963, "c": 7.26}, "sites": [["Ca", "4a", 0, 0, 0], ["Pd", "4c", 0.25, 0.25, 0.25], ["P", "8h", 0, 0.1398, 0.5616], ["O", "4e", 0, 0.25, 0.6632], ["O", "8h", 0, 0.0574, 0.7031], ["O", "16j", 0.2192, 0.1374, 0.4434]], "relaxed_in": "r²SCAN", "starting_structure": "a calculated one from the Materials Cloud three-dimensional crystals database, as copied in the data set Massive Atomic Diversity"}, "ground_state": {"method": "r²SCAN", "program": "our DFT code", "energy_above_hull_meV_per_atom": 0, "magnetic_order": "none"}, "notes_on_the_results": {"notes": ["Aligned by the mean electrostatic potential, HSE06's valence-band top lies 0.99 eV below r²SCAN's, and its conduction-band bottom 0.66 eV above r²SCAN's, whose gap is 0.72 eV with the supercell's settings. The chemical potentials are bounded by the crystal's competing phases, calculated in our DFT code with r²SCAN at 0 K, and by O₂ at 1000 K and 1 bar, with free energies from CODATA and the NIST-JANAF tables. Any lower form of its own formula is ignored.", "p-type limit: not settled, since a calculation gave no energy for interstitial Ca (2+), which might pin first. The structures that did settle put it at −2.17 eV or more, counted from the valence-band top into the gap. Only with the Fermi level at that value would interstitial Pd (+, spin 1/2) cost nothing. This is with chemical potentials, counted from the elements at 0 K, of −7.44 eV for Ca, −0.22 eV for Pd, −5.22 eV for P and −1.10 eV for O, in equilibrium with O₂ gas at 1000 K and 1 bar, solid CaP₂O₆ and solid Ca₂P₂O₇.", "In that growth, with the Fermi level at the valence-band top, the formation energies, in the order in which the donors would pin it, are 2.17 eV for interstitial Pd (+, spin 1/2), 6.64 eV for interstitial P (3+), 4.63 eV for Ca on O (2+), 6.88 eV for interstitial P (2+, spin 1/2), 4.65 eV for P on Pd (+), 5.35 eV for Ca on O (+, spin 1/2), 5.55 eV for P on Ca (+) and 7.84 eV for P on O (+). Interstitial Pd (+, spin 1/2) has 5 O at 2.23 to 2.55 Å.", "n-type limit: 0.60 eV, counted from the conduction-band bottom into the gap. With the Fermi level there, the Ca vacancy (2−) and the Pd vacancy (2−) cost nothing. This is in the growth that favours n-type doping most, with chemical potentials, counted from the elements at 0 K, of −7.57 eV for Ca, 0.00 eV for Pd, −4.51 eV for P and −1.32 eV for O, in equilibrium with elemental Pd and solid CaP₂O₆.", "In that growth, with the Fermi level at the conduction-band bottom, the formation energies, in the order in which the acceptors would pin it, are −1.19 eV for the Ca vacancy (2−), −1.19 eV for the Pd vacancy (2−), 4.10 eV for the P vacancy (4−, spin 1/2), 2.13 eV for interstitial O (2−), 3.43 eV for the P vacancy (3−), 3.74 eV for Pd on P (3−), 5.18 eV for O on Ca (4−), 2.69 eV for O on Ca (2−), 3.11 eV for O on Pd (2−), 3.57 eV for Pd on P (2−, spin 1/2), 2.23 eV for interstitial O (−, spin 1/2), 7.15 eV for O on P (3−), 6.88 eV for O on P (2−, spin 1/2), 3.45 eV for O on Pd (−, spin 1/2), 4.18 eV for Pd on P (−), 7.43 eV for P on O (−) and 7.63 eV for O on P (−). Where a defect costs more at a greater charge, by these energies it never takes that charge with the Fermi level in the gap. For the P vacancy (5−) there is only a rough estimate from PBEsol, by which it would pin the Fermi level later. Around the Ca vacancy (2−), its 6 nearest O (at first 2.28 to 2.46 Å away) move about 0.15 Å outwards.", "The O vacancy (2+), the O vacancy (+), the P₂O₇ vacancy (4+), the P₂O₇ vacancy (2+), the P₂O₇ vacancy (3+), interstitial Pd (2+), interstitial P (5+), interstitial P (4+), O on Ca (2+), O on Ca (+), O on Pd (2+), O on Pd (+), O on P (+), Ca on O (4+), Ca on O (3+), Pd on O (2+), Pd on O (+), P on O (3+), P on O (2+), P on Ca (3+), P on Ca (2+), P on Pd (3+), P on Pd (2+) and the P vacancy (2−) are left out, since each doesn't hold that charge here, and takes electrons from the valence band or from distant atoms. The P₂O₇ vacancy (+), O on Ca (3−), O on Pd (4−), O on Pd (3−), O on P (5−), O on P (4−), Ca on O (2−), Ca on O (−), Pd on O (2−), Pd on O (−), P on O (3−) and P on O (2−) are left out, since each doesn't hold that charge here, and gives electrons to the conduction band or to distant atoms. Whether a defect holds a charge was tested only in PBEsol or r²SCAN, so a state that is left out might be held with the Fermi level between r²SCAN's band edge and HSE06's. The n-type limit lies beyond r²SCAN's own band edge, so such a state could pin the Fermi level sooner. Pd on Ca wasn't calculated, being neutral at the ions' usual charges. But such an added ion may take another charge, so a limit may be too hopeful. One of the runs for each of O on Pd (2−), O on P (3−) and P on O (−) gave no usable energy, so a cheaper form may have been missed.", "The remaining notes are on the crystal's structure and ground state.", "In our tests on compounds of Rh, Ir, Pd, Pt or Au with oxygen or a halogen, so narrow a gap in r²SCAN was typically 45 to 65% narrower than HSE06's, which may itself be too wide."]}, "run_times": {"this_property": ["Our DFT code, r²SCAN single point (22 atoms, 32 k-points): 9 s on 4 vCPUs (AMD EPYC).", "Our DFT code, HSE06 single point with band energies (22 atoms, 75 k-points, bands at 2 k-points): 2.6 min on 16 vCPUs (AMD EPYC).", "Our DFT code, r²SCAN single point with band energies (22 atoms, 75 k-points, bands at 4 k-points): 14 s on 4 vCPUs (AMD EPYC).", "Our DFT code, r²SCAN DFPT Γ-point phonons, permittivity and Born charges with their ground state (22 atoms, 135 k-points, further k-points of its own for the field's response): 3.1 min on 16 vCPUs (AMD EPYC).", "pydefect, finite-size charge corrections, 151 runs: 2 to 4 s each on 4 vCPUs, summing to 6.3 min.", "Its runs, timed or not, include those on the perfect crystal, and any on an element, but not those behind its hull of competing phases."]}}